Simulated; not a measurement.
{"formula": "ScWN3", "space_group": "P2_1/m", "property": "lattice thermal conductivity", "of": {"temperature_K": 600}, "method": {"name": "the phonons' Boltzmann equation with three-phonon, four-phonon and isotope scattering, and wave-like tunnelling between branches, on forces from r²SCAN", "program": "The DFT code, phono3py 4.13 and FourPhonon 1.3, with our own scripts for the force constants", "known_error": "In our test of r²SCAN near 300 K on 44 crystals that are bonded in three dimensions, it lay typically 13% above single crystals' measured values and 50% above polycrystals', and one in ten was off by a factor of 2."}, "notes": ["The crystal is taken as perfectly ordered, and any mixing of its elements on one kind of site, as in a solid solution, would usually lower the conductivity, and greatly if their masses differ widely.", "The conductivity is a mean over directions, for the perfect lattice as it is at 0 K, whether or not that survives to this temperature.", "The force constants were fitted to the forces in 142 randomly displaced supercells, with Born charges found by perturbation theory with r²SCAN.", "The strongest bonds set the cubic forces' share, which says little of a loosely held atom.", "The carriers' medians are weighted by the heat that each mode carries, and that of the free path needn't be the product of the other two. These medians follow whichever modes still carry the heat, so more scattering can raise them.", "Branches are counted from the lowest at each wavevector.", "The phonons' mesh has 945 wavevectors, and a listed mode's share of the heat is that of all its equivalent wavevectors together. The modes nearest Γ also stand for the longer waves that the mesh misses, so their shares, and those of the lowest frequencies, depend on the mesh.", "Tunnelling between branches is in the conductivity, and is left out of the shares of the heat and of the medians.", "Wavevectors q are in the reciprocal axes of the conventional cell.", "The values leave out spin–orbit coupling.", "The remaining notes are on the crystal's structure and ground state.", "The gap in r²SCAN is typically 20 to 30% too narrow, by our tests."], "structure": {"cell": {"a": 5.319, "b": 3.466, "c": 7.907, "beta": 107.91}, "sites": [["Sc", "2e", 0.0291, 0.25, 0.3276], ["W", "2e", 0.4823, 0.25, 0.8165], ["N", "2e", 0.2062, 0.25, 0.606], ["N", "2e", 0.6291, 0.25, 0.1129], ["N", "2e", 0.783, 0.25, 0.759]], "relaxed_in": "r²SCAN", "starting_structure": "a calculated one from the Open Quantum Materials Database"}, "values": {"conductivity_W_per_m_K": 7.4, "conductivity_by_axis_W_per_m_K": {"a": 6.4, "b": 9.8, "c": 6.1}, "principal_conductivities_W_per_m_K": [5.8, 6.6, 9.8], "isotopically_pure_conductivity_W_per_m_K": 7.4, "conductivity_in_100_nm_grains_W_per_m_K": 4.9, "conductivity_by_axis_within_one_100_nm_grain_W_per_m_K": {"a": 4.2, "b": 7.2, "c": 3.4}, "frequency_below_which_heat_is_carried_in_100_nm_grains_cm-1": {"50%": 90, "90%": 317}, "percent_of_heat_by_the_lowest_three_branches_in_100_nm_grains": 64, "lattice_thermal_diffusivity_mm2_per_s": 2.7, "isochoric_heat_capacity_MJ_per_m3_K": 2.69, "heat_carriers": {"median_free_path_nm": 37, "median_speed_km_per_s": 3.1, "median_lifetime_ps": 10, "percent_of_heat_capacity_that_carries_half_the_heat": 0.93}, "frequency_below_which_heat_is_carried_cm-1": {"50%": 64, "90%": 193}, "percent_of_heat_by_frequency_cm-1": {"0 to 50": 39, "50 to 100": 31, "100 to 150": 14, "150 to 200": 6, "200 to 250": 2, "250 to 300": 1, "300 to 350": 1, "350 to 400": 1, "400 to 450": 1, "over 450": 4}, "percent_of_heat_by_branch": {"1": 27, "2": 31, "3": 18, "4": 5, "5": 6, "6": 2, "7 to 30": 11}, "modes_that_carry_the_most_heat": [{"branch": 2, "at": "q = (0, 0, 1/7)", "equivalent_wavevectors": 2, "frequency_cm-1": 24, "speed_km_per_s": 3.7, "lifetime_ps": 200, "percent_of_heat": 4.2}, {"branch": 2, "at": "q = (0, 1/15, 0)", "equivalent_wavevectors": 2, "frequency_cm-1": 26, "speed_km_per_s": 4.0, "lifetime_ps": 88, "percent_of_heat": 2.3}, {"branch": 1, "at": "q = (0, 0, 1/7)", "equivalent_wavevectors": 2, "frequency_cm-1": 17, "speed_km_per_s": 2.7, "lifetime_ps": 190, "percent_of_heat": 2.2}, {"branch": 2, "at": "q = (1/9, 1/15, −1/7)", "equivalent_wavevectors": 4, "frequency_cm-1": 35, "speed_km_per_s": 3.4, "lifetime_ps": 62, "percent_of_heat": 2.1}, {"branch": 1, "at": "q = (1/9, 0, −1/7)", "equivalent_wavevectors": 2, "frequency_cm-1": 22, "speed_km_per_s": 2.9, "lifetime_ps": 130, "percent_of_heat": 1.9}, {"branch": 2, "at": "q = (1/9, 1/15, 0)", "equivalent_wavevectors": 4, "frequency_cm-1": 32, "speed_km_per_s": 3.5, "lifetime_ps": 52, "percent_of_heat": 1.9}, {"branch": 3, "at": "q = (0, 1/15, 0)", "equivalent_wavevectors": 2, "frequency_cm-1": 41, "speed_km_per_s": 6.2, "lifetime_ps": 28, "percent_of_heat": 1.8}, {"branch": 1, "at": "q = (1/9, 1/15, −1/7)", "equivalent_wavevectors": 4, "frequency_cm-1": 34, "speed_km_per_s": 3.4, "lifetime_ps": 51, "percent_of_heat": 1.7}], "heat_capacity_weighted_anharmonic_linewidth_percent_of_frequency": 3.1, "cubic_forces_at_classical_thermal_displacements_percent_of_harmonic": 18, "four_phonon_percent_of_heat_carrying_phonons_scattering": 6, "tunnelling_percent_of_conductivity": 5}, "ground_state": {"method": "r²SCAN", "program": "dft", "energy_above_hull_meV_per_atom": 4, "magnetic_order": "none"}, "notes_on_the_results": {"notes": ["The direction of the lowest principal value lies 23° from the normal to a and b.", "The conductivity would be 6% higher without four-phonon scattering, and 1% lower in the relaxation-time approximation.", "Our own correction for the longest sound waves, which phono3py's mesh samples poorly, gives 13% of the conductivity.", "The grains' walls are taken to scatter every phonon. The conductivity in grains includes 0.37 W/(m K) of tunnelling, which was calculated again with the walls' scattering added to the modes' widths. The values by axis within one grain include tunnelling.", "Tunnelling isn't calculated again for the mean values without four-phonon scattering and with one isotope of each element, but is held at 0.36 W/(m K).", "By the fitted force constants, the lowest optical mode at Γ is 86 cm⁻¹, moving the atoms mostly along a, with 68% of its kinetic energy on W, 19% on N and 13% on Sc; and the lowest mode of the waves that double the cell, at q = (0, 0, 1/2), is 49 cm⁻¹, moving the atoms mostly along a, with 67% of its kinetic energy on W, 17% on Sc and 16% on N. A mode can be low because its atoms are heavy, so these shares needn't show which atom is held most loosely.", "A separate calculation of its harmonic spectrum, by frozen waves, found no imaginary mode at its own wavevectors."]}, "run_times": {"this_property": ["Drawing of randomly displaced supercells: 2 s on 4 vCPUs (AMD EPYC).", "r²SCAN single point, 68 runs: from 7 s (50 atoms, 2×2×2 k-mesh) to 17 s (50 atoms, 18 k-points) on 16 vCPUs (AMD EPYC), summing to 13 min.", "r²SCAN single point, 78 runs: from 9 s (30 atoms, 12 k-points) to 41 s (40 atoms, 12 k-points) on 4 vCPUs, summing to 32 min.", "r²SCAN DFPT permittivity and Born charges with their ground state (10 atoms, 120 k-points, further k-points of its own for the field's response): 16 s on 16 vCPUs (AMD EPYC).", "phono3py and FourPhonon, phonon Boltzmann transport with three-phonon scattering and randomly sampled four-phonon processes, after a fit of force constants to given forces (10 atoms, 945 three-phonon q-points): 5.2 min on 16 vCPUs (AMD EPYC).", "Together these used 7.1 vCPU-hours."]}}